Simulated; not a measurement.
{"formula": "MgCdSe2", "space_group": "Cm", "property": "orbital make-up of the electronic states", "method": {"name": "r²SCAN+rVV10, with Löwdin's projections of the states", "program": "our DFT code", "known_error": "In our tests on 61 crystals, our DFT code and VASP agreed within 0.05 eV on a centre and 1 point on a share nine times in ten, but another choice of orbitals often changes a share by 10 to 60% of itself, and typically moves a centre by 0.1 eV, or by 0.3 for an early metal's d and 0.7 for a metal's p."}, "notes": ["Our DFT code projects the states on free atoms' orbitals, made orthogonal by Löwdin's method, and our own script averages over energy, so counts and shares are approximate.", "A shell's centre is the mean energy of the middle 80% of its filled states, over all its element's atoms, and its marks are the means around their 10% and 90% points. Its count includes its share of the bonds, so a formally empty shell has one too.", "In our tests against measurement (in arXiv:1505.05245 and arXiv:2007.11150), r²SCAN put the d states of Zn and Cd 1.6 to 3.2 eV too high.", "Energies are from the valence-band top, and states are counted down to −17 eV. A shell may have gaps between its marks, so its centre is a mean and needn't be a level. Weight in a distant band can pull a mark far out, and the centre too.", "The shares of the highest filled and the lowest empty state are means over any states that are degenerate with them. Those within 0.3 eV can differ, since a flatter band nearby can outweigh that state.", "These states are calculated without spin–orbit coupling, which would split Se 4p.", "The remaining notes are on the crystal's structure and ground state.", "The gap in r²SCAN+rVV10 is typically 20 to 30% too narrow, by our tests."], "caution": "Some of these results are doubtful; see the notes after them.", "values": {"filled_shells": {"Cd 4d": {"electrons_per_atom": 10.0, "centre_eV": -7.53, "lower_mark_eV": -7.7, "upper_mark_eV": -7.3}, "Se 4p": {"electrons_per_atom": 5.3, "centre_eV": -1.72, "lower_mark_eV": -3.5, "upper_mark_eV": -0.6}}, "shares_within_0.3_eV_of_the_valence_band_top_percent": {"Se 4p": 94, "Cd 4d": 4, "the rest": 2}, "shares_within_0.3_eV_of_the_conduction_band_bottom_percent": {"Se 4p": 10, "the rest": 90}, "shares_of_the_highest_filled_state_percent": {"Se 4p": 94, "Cd 4d": 4, "the rest": 2}, "shares_of_the_lowest_empty_state_percent": {"Se 4p": 4, "the rest": 96}}, "structure": {"cell": {"a": 15.682, "b": 4.265, "c": 7.363, "beta": 117.87}, "sites": [["Mg", "2a", 0, 0, 0], ["Mg", "2a", 0.2528, 0, 0.5879], ["Cd", "2a", 0.5027, 0, 0.5003], ["Cd", "2a", 0.7496, 0, 0.081], ["Se", "2a", 0.0674, 0, 0.392], ["Se", "2a", 0.3123, 0, 0.3175], ["Se", "2a", 0.5588, 0, 0.899], ["Se", "2a", 0.814, 0, 0.8071]], "relaxed_in": "r²SCAN+rVV10", "starting_structure": "a calculated one from the Alexandria database"}, "ground_state": {"method": "r²SCAN+rVV10", "program": "our DFT code", "energy_above_hull_meV_per_atom": 12, "magnetic_order": "none"}, "notes_on_the_results": {"notes": ["The rest of the states lies in shells that aren't named, such as most elements' outer s, or in no orbital, as between the atoms. At the conduction-band bottom it is so large that the named shells are a poor description. Most metals' empty p shells aren't projected on, so their neighbours' counts and shares take in part of that weight."]}, "run_times": {"this_property": ["Our DFT code, r²SCAN+rVV10 single point with density of states (8 atoms, 144 k-points, 1,764-point k-mesh for the density of states): 65 s on 16 vCPUs (AMD EPYC)."]}}